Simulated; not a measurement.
{"formula": "MgZnSe2", "space_group": "P3m1", "property": "point defect", "of": {"defect": "Se on Zn's site"}, "method": {"name": "HSE06 supercell at one k-point, with the atoms held where r²SCAN+rVV10 left them after a search in PBEsol, and corrected for its size", "program": "VASP 6.6.1, with our DFT code for the band gap and the permittivities, and pydefect 0.10.1 for the correction"}, "notes": ["Charges from +4 to −2 were calculated, in a supercell of 48 atoms whose images lie 10.6 Å apart. There, at one mean-value k-point, away from Γ, VASP relaxed 27 defect structures with PBEsol, and then, with r²SCAN+rVV10, the best at each charge that the defect held. A relaxation stops, often at its first step in the second functional, once it is predicted to gain under 4 meV more in the first or 8 meV in the second, and that gain is counted. One that runs out of steps may have up to 50 meV left. The size correction (after Kumagai and Oba) uses a static permittivity of 8.0 to 8.1 by axis.", "Only the nearest neighbours are listed, so longer bonds may be left out.", "The remaining notes are on the crystal's structure and ground state.", "The gap in r²SCAN+rVV10 is typically 20 to 30% too narrow, by our tests."], "caution": "Some of these results are doubtful; see the notes after them.", "structure": {"cell": {"a": 4.086, "c": 6.706}, "sites": [["Mg", "1a", 0, 0, 0], ["Zn", "1b", "1/3", "2/3", 0.4989], ["Se", "1a", 0, 0, 0.6157], ["Se", "1b", "1/3", "2/3", 0.1341]], "relaxed_in": "r²SCAN+rVV10", "starting_structure": "a calculated one from the Open Quantum Materials Database"}, "values": {"host_band_gap_eV": 2.77, "stable_charges": [2, 1, 0, -2], "transition_levels": [{"charges": "+2/+1", "above_valence_band_eV": 0.31, "below_conduction_band_eV": 2.46}, {"charges": "+1/0", "above_valence_band_eV": 0.69, "below_conduction_band_eV": 2.08}, {"charges": "0/-2", "above_valence_band_eV": 2.02, "below_conduction_band_eV": 0.75}]}, "ground_state": {"method": "r²SCAN+rVV10", "program": "our DFT code", "energy_above_hull_meV_per_atom": 33, "magnetic_order": "none"}, "notes_on_the_results": {"notes": ["VASP then ran HSE06 on five of the defect's structures and on the perfect cell, with the atoms held. Those are the states that were stable in r²SCAN or might become so, and the hybrid hasn't tested any other charge. The valence-band top is the perfect cell's highest level, moved by r²SCAN's step from its k-point to the true top, and the gap of 2.8 eV is HSE06's by our DFT code.", "As the Fermi level rises through the gap, the defect's charge goes from +2 to +1, then 0, then −2. (+2/+1) lies 0.31 eV above the valence-band top and 2.46 eV below the conduction-band bottom. (+1/0) lies 0.69 eV above the valence-band top and 2.08 eV below the conduction-band bottom. (0/−2) lies 2.02 eV above the valence-band top and 0.75 eV below the conduction-band bottom. It takes more than one electron at once (negative U), and there the charge −1 lies 0.15 eV higher.", "Counting from the valence-band top, the study from r²SCAN+rVV10's energies, in the same gap, has (+2/+1) at 0.30 eV; (+1/0) at 0.75 eV; (0/−2) at 1.95 eV.", "At a charge of +2, it has 4 Se at 2.54 to 2.62 Å, where Zn had 4 Se at 2.45 to 2.49 Å. At a charge of +1, with one unpaired electron and 81% of the atoms' spin on two Se, it has 3 Se at 2.53 to 2.59 Å, where Zn had 4 Se at 2.45 to 2.49 Å (of which 1 Se is now 3.10 Å away), and lies 0.5 Å off the site. At a charge of 0, it has 3 Se at 2.51 to 2.60 Å, where Zn had 4 Se at 2.45 to 2.49 Å (of which 1 Se is now 3.45 Å away), and lies 0.9 Å off the site. At a charge of −2, it has 2 Se at 2.49 to 2.89 Å, 1 Zn at 2.55 Å and 1 Mg at 2.68 Å, where Zn had 4 Se at 2.45 to 2.49 Å (of which 2 Se are now 3.64 to 3.72 Å away), and lies 1.8 Å off the site, and one Se atom has moved 1.2 Å away from the defect's site.", "HSE06 often makes so wide a gap too narrow, by a few tenths of an eV or, in the widest, by over 2 eV, so levels may lie further from one edge or both than is given, and one just inside the true gap may be missed.", "The remaining notes are on the crystal's structure and ground state.", "Another structure of this formula, one from Alexandria in space group Pna2_1, lies 9 meV per atom below the crystal."], "on_the_method": {"known_error": "This sort of defect wasn't checked systematically, but donors' levels deeper than 0.1 eV were 0.3 eV from measured ones on average, and anion vacancies' 0.5 eV."}}, "run_times": {"this_property": ["Our DFT code, r²SCAN single point, 2 runs (4 atoms): 5 s (450 k-points) and 6 s (144 k-points) on 4 vCPUs (AMD EPYC).", "Our DFT code, r²SCAN single point with band energies, 2 runs (4 atoms, 144 k-points): 4 s (bands at 4 k-points) and 6 s (bands at 82 k-points) on 4 vCPUs (AMD EPYC).", "Our DFT code, HSE06 single point (4 atoms, 144 k-points): 14 s on 16 vCPUs (AMD EPYC).", "Our DFT code, r²SCAN single point with band energies (4 atoms, 240 k-points, bands at 4 k-points): 7 s on 4 vCPUs (AMD EPYC).", "Our DFT code, r²SCAN DFPT Γ-point phonons, permittivity and Born charges with their ground state (4 atoms, 196 k-points, further k-points of its own for the field's response): 58 s on 4 vCPUs (AMD EPYC).", "pydefect, finite-size charge corrections, 29 runs: 2 to 3 s each on 4 vCPUs (AMD EPYC), summing to 64 s.", "Its runs, timed or not, include those on the perfect crystal, and the semilocal search for the defect's structures."]}}